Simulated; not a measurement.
{"formula": "Y2PtAu", "space_group": "Amm2", "property": "Bader charges", "method": {"name": "r²SCAN, with Bader's analysis of the density", "program": "our DFT code", "known_error": "In our tests on over 100 crystals, our DFT code's and VASP's mean charges of an element differed by 0.01 e in the median, and by about 0.3 e at most, in perchlorates, where our DFT code's match a calculation with all the electrons."}, "notes": ["A Bader charge is not an oxidation state: in a salt it's usually smaller, and in an alloy it also counts how the atoms share the space.", "Our own script averages the atoms' charges, and gives any maximum of the density on a bond between two like atoms of a non-metal or metalloid to those atoms.", "Electrons between the atoms, as in an electride, count as an atom's unless the density has a maximum there.", "The values leave out spin–orbit coupling."], "caution": "The crystal's structure or ground state is in some doubt; see the notes after the results.", "values": {"mean_charges_e": {"Y": 1.74, "Pt": -1.87, "Au": -1.62}, "mean_basin_volumes_Å3": {"Y": 15.6, "Pt": 30.9, "Au": 29.8}}, "structure": {"cell": {"a": 4.563, "b": 3.78, "c": 10.643}, "sites": [["Y", "2a", 0, 0, 0], ["Y", "2b", 0.5, 0, 0.2758], ["Pt", "2a", 0, 0, 0.7264], ["Au", "2b", 0.5, 0, 0.5524]], "relaxed_in": "r²SCAN", "starting_structure": "a calculated one from the Alexandria database"}, "ground_state": {"method": "r²SCAN", "program": "our DFT code", "energy_above_hull_meV_per_atom": 10, "magnetic_order": "none"}, "notes_on_the_results": {"notes": ["The remaining notes are on the crystal's structure and ground state.", "The crystal lies 10 meV per atom above another structure of this formula, one from Alexandria in space group P2_1/m."]}, "run_times": {"this_property": ["Our DFT code, r²SCAN single point with Bader charges (4 atoms, 2,352 k-points): 61 s on 4 vCPUs (Intel Xeon)."]}}